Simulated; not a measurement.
{"formula": "K2NaCaCl5", "space_group": "Cmc2_1", "property": "relaxed structure and formation energy", "method": {"name": "r²SCAN+rVV10", "program": "dft"}, "notes": ["A learned potential took the relaxation's first steps, and DFT finished it. No distortion of lower symmetry was looked for, except any that an order of spins or orbitals brings, so the crystal may be unstable against one.", "The hull is built from a list of measured and predicted phases of these elements, in the same method. Most of those were relaxed by a learned potential and then loosely by DFT, which in a few left the potential's cell as it was.", "A label such as K1 counts that element's sites, in the structure's order.", "The formation energy is relative to bcc K, bcc Na, fcc Ca and Cl₂ molecules.", "Our list of phases has no other structure of this formula, so none was compared.", "The gap of a halide in r²SCAN+rVV10 is typically 25 to 35% too narrow, by our tests."], "caution": "Some of these results are doubtful; see the notes after them.", "structure": {"cell": {"a": 4.169, "b": 17.522, "c": 13.444}, "sites": [["K", "4a", 0, 0.0945, 0], ["K", "4a", 0, 0.1333, 0.3762], ["Na", "4a", 0, 0.4694, 0.2165], ["Ca", "4a", 0, 0.218, 0.6543], ["Cl", "4a", 0, 0.0682, 0.6113], ["Cl", "4a", 0, 0.2705, 0.017], ["Cl", "4a", 0, 0.3051, 0.2858], ["Cl", "4a", 0, 0.371, 0.6787], ["Cl", "4a", 0, 0.4948, 0.9018]], "relaxed_in": "r²SCAN+rVV10", "before_relaxation": {"source": "a calculated one from the Alexandria database", "space_group": "Cmc2_1", "cell": {"a": 4.233, "b": 17.739, "c": 14.29}, "sites": [["K", "4a", 0, 0.0849, 0], ["K", "4a", 0, 0.1353, 0.3621], ["Na", "4a", 0, 0.4604, 0.2085], ["Ca", "4a", 0, 0.225, 0.6339], ["Cl", "4a", 0, 0.0738, 0.602], ["Cl", "4a", 0, 0.2631, 0.003], ["Cl", "4a", 0, 0.2973, 0.2571], ["Cl", "4a", 0, 0.3766, 0.6649], ["Cl", "4a", 0, 0.4962, 0.8854]]}}, "values": {"formation_energy_eV_per_atom": -2.413, "energy_above_hull_meV_per_atom": 36, "cohesive_energy_eV_per_atom": 3.72, "band_gap_eV": 5.63, "gap_is_direct": false, "least_direct_gap_eV": 5.65, "density_g_per_cm3": 2.15, "volume_Å3_per_atom": 27.28, "magnetic_order": "none", "dimensions_of_bonding": 3, "is_polar": true, "nearest_neighbours_Å": {"Na–Cl": 2.57, "Ca–Cl": 2.69, "K–Cl": 3.02}, "neighbours": {"K1": "6 Cl at 3.02 to 3.24 Å", "K2": "8 Cl at 3.08 to 3.38 Å", "Na": "5 Cl at 2.57 to 3.03 Å [distorted NaCl₅ trigonal bipyramid]", "Ca": "6 Cl at 2.69 to 2.79 Å [CaCl₆ octahedron, angles 83 to 98°]", "Cl1": "2 Na at 2.60 Å, 1 Ca at 2.69 Å and 2 K at 3.22 and 3.36 Å", "Cl2": "2 Ca at 2.79 Å (97° apart) and 3 K (1 at 3.09 and 2 at 3.28 Å)", "Cl3": "2 Ca at 2.76 Å, 1 Na at 3.03 Å and 1 K at 3.25 Å", "Cl4": "1 Ca at 2.70 Å, 1 Na at 2.84 Å and 4 K (2 at 3.24 and 2 at 3.38 Å)", "Cl5": "1 Na at 2.57 Å and 4 K (2 at 3.02 and 2 at 3.08 Å)"}, "shortest_distances_of_other_pairs_Å": {"Na–Ca": 3.98}, "lowest_mixture_of_other_formulas": [{"formula": "KCaCl3", "space_group": "Cmcm", "share_of_atoms": 0.556, "formation_energy_eV_per_atom": -2.634, "structure_is_by_analogy": true}, {"formula": "KCl", "space_group": "Fm-3m", "share_of_atoms": 0.222, "formation_energy_eV_per_atom": -2.288, "structure_is_from": "the Materials Project"}, {"formula": "NaCl", "space_group": "Fm-3m", "share_of_atoms": 0.222, "formation_energy_eV_per_atom": -2.147, "structure_is_from": "the Materials Project"}], "energy_above_that_mixture_meV_per_atom": 36}, "notes_on_the_results": {"notes": ["The crystal's relaxation moved far from the starting structure.", "Through its 5 Cl, Na shares edges with 2 Ca, and corners with 2 Na (Na–Cl–Na 106°) and 1 Ca. Through its 6 Cl, Ca shares edges with 2 Na and 2 Ca, and a corner with 1 Na. That count leaves out K.", "No moments survive from a start with parallel spins.", "The band gap is indirect, from a point near k = (0.1, 0.08, 0) to Γ. At their nearest, the two edges' k-points lie 0.15 Å⁻¹ apart. The least direct gap lies at Γ. Here k is in the reciprocal axes of the conventional cell."], "on_the_method": {"known_error": "On compounds with a large volume per atom in our tests, it missed measured formation enthalpies by 0.06 eV per atom and volumes by 1.7% on average. Its competing phases and elements may have used any of our builds. Put on one zero, their energies agreed within 0.13 meV per atom in nine of ten, but about one magnetic run in fifty ended in another state."}}, "run_times": {"relaxation_and_ground_state": ["The learned potential PET-MAD, first guess at the structure, which DFT may not use (18 atoms): 17 s on 4 vCPUs (AMD EPYC).", "r²SCAN+rVV10 single point (18 atoms, 20 k-points, spin-polarised): 47 s on 4 vCPUs (Intel Xeon).", "r²SCAN+rVV10 single point (18 atoms, 96 k-points): 13 s on 16 vCPUs (Intel Xeon).", "r²SCAN+rVV10 relaxation (18 atoms, 20 k-points, 6 steps): 15 s on 16 vCPUs (Intel Xeon).", "r²SCAN+rVV10 single point with band energies, 2 runs (18 atoms, 20 k-points): 25 s (bands at 19 k-points) and 28 s (bands at 55 k-points) on 16 vCPUs (Intel Xeon).", "Together these used 26 vCPU-minutes."]}}